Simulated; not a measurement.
{"formula": "LaRh2Zn2", "space_group": "I4/mmm", "property": "optical response and colour of a metal", "method": {"name": "r²SCAN", "program": "dft", "known_error": "In our tests on 21 metals, its reflectance near 633 nm missed the measured one by 4 percentage points in the median, but by 19 to 28 in copper, TiN and AuAl₂, and in an earlier test by 38 in VN."}, "notes": ["The spectrum is that of independent particles, without local fields or spin–orbit coupling. The free electrons' damping isn't calculated, but taken as 0.1 eV. The transitions between bands are smeared by 0.1 eV, and their lifetimes, which would smooth peaks and dips, are left out.", "A reflectance is a flat surface's at normal incidence, and the colour is that of its mirror reflection in daylight. They and ε are means over polarisations. The film is free-standing and has that mean ε, and the sunlight is AM1.5G. The sphere is far smaller than the wavelength, and a value for a range is a mean over photon energy.", "r²SCAN misplaces the f levels of La, so the transitions from or to them are unreliable.", "The lowest plasmon is taken as the first energy at which ε₁ rises through zero with an ε₂ under 2, or under 5 if that zero is sharp. The strongest peak of energy loss can lie far higher. Over 8 eV ε₁ often grazes zero, so the plasmon can be many eV wide, and another zero could have counted. Its energy hasn't been tested against measurement."], "structure": {"cell": {"a": 4.469, "c": 9.228}, "sites": [["La", "2a", 0, 0, 0], ["Rh", "4d", 0, 0.5, 0.25], ["Zn", "4e", 0, 0, 0.3671]], "relaxed_in": "r²SCAN", "starting_structure": "a calculated one from the Alexandria database"}, "values": {"unscreened_plasma_energy_of_free_electrons_eV": 4.14, "least_unscreened_plasma_energy_over_polarisations_eV": 3.66, "polarisation_of_plasmon_and_onset": "along c", "lowest_plasmon_eV": 10.92, "interband_onset_eV": null, "reflectance_percent": {"450 nm": 50, "550 nm": 57, "633 nm": 56, "650 nm": 57}, "permittivity_at_633_nm": {"ε1": -1.4, "ε2": 22}, "interband_ε2": {"0.5 eV": 16, "0.75 eV": 22, "1 eV": 27, "1.25 eV": 31, "1.5 eV": 26, "2 eV": 22, "3 eV": 13, "5 eV": 7.5}, "plasmonic_quality_−ε1/ε2_at_633_nm": 0.06, "colour_CIELAB": {"L*": 80, "a*": -3, "b*": 6, "C*": 6}, "sunlight_absorbed_by_an_opaque_piece_percent": 43, "daylight_through_a_10_nm_film_percent": 23, "width_of_hyperbolic_range_eV": 0.0, "absorption_of_a_small_sphere_in_water_um2_per_um3": {"400 to 700 nm": 16, "700 to 1350 nm": 4.8}, "mean_interband_ε2_from_800_to_2500_nm": 25}, "ground_state": {"method": "r²SCAN", "program": "dft", "energy_above_hull_meV_per_atom": 76, "magnetic_order": "none"}, "notes_on_the_results": {"notes": ["The free electrons' plasma energy is 4.14 eV (3.7 across c and 5.0 along c). The plasmon is given for light polarised along c, where the crystal conducts best. That polarisation's ε₁ first rises through zero at 1.58 eV, but with an ε₂ of 13 that is too damped to count as a plasmon. The lowest zero that is sharp, or has little loss, is the plasmon at 10.92 eV.", "Up to 8 eV, the mean ε₂ of the transitions between bands has a local peak of 31 at 1.2 eV. For light polarised along c, the ε₂ of the transitions between bands is already over 1 at 0.3 eV, the lowest energy that is looked at, so no onset is given. A clear window, in which it stays under 1 just above the plasmon, is looked for only where the plasmon lies under 5 eV.", "At 633 nm, by axis, ε is −3.1 + 26i across c and 1.9 + 16i along c. Depending on the polarisation, it reflects 60% across c and 48% along c, a contrast of 12 points.", "The absorption of a small sphere of it in water has no strong, clear peak between 0.5 and 5 eV, but rises to 71 μm² per μm³ by 5 eV. The sphere's plasmon needs ε₁ near −3.5 and a small ε₂.", "From 0.60 eV to 1.57 eV, ε₁ is negative for one polarisation and positive for another, and that is the widest of several such stretches. But to count as hyperbolic it has to be larger in size than ε₂ in both, and no such range is 0.05 eV wide. Within that stretch it comes nearest at 1.23 eV, where ε is 14 + 36i across c and −9.6 + 24i along c."]}, "run_times": {"this_property": ["r²SCAN single point with independent-particle optics (5 atoms, 600 k-points, 85 bands, k·p interpolation between the k-points): 64 s on 4 vCPUs (Intel Xeon)."]}}